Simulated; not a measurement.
{"formula": "Ba6RhTe2I3", "space_group": "C2/m", "property": "electric field gradients and quadrupole couplings", "method": {"name": "r²SCAN+rVV10", "program": "dft", "known_error": "In our tests on 74 crystals, none a known magnet or with a U, 83 quadrupole couplings lay typically 10% from the measured ones, but small ones can be far off, and in four salts with nearly degenerate d orbitals Fe's Mössbauer splittings were mostly 1.6 to 3 times too large."}, "notes": ["The gradients are for atoms at rest. Vzz is the tensor's principal value of largest size. A coupling is the size of eQVzz/h, for the isotope's tabulated quadrupole moment Q (Stone, IAEA, INDC(NDS)-0833, 2021). A site's number counts its element's sites in the structure's order.", "Spin–orbit coupling is left out, which can move the gradients at and beside Te and I. In our tests it moved some heavy elements' by next to nothing, and Bi's in Bi₂Se₃ by over half.", "The gradients are those of the magnetic state, whose order, uneven filling of the orbitals or slight distortion can give a site a gradient or an asymmetry that the structure's symmetry forbids. Where it makes a site's atoms differ, the largest is given. An NQR line leaves out the hyperfine field of that order, which would split it.", "The remaining notes are on the crystal's structure and ground state.", "r²SCAN+rVV10 can give a metal moments that are too large, or that the real one lacks, and can choose the wrong order."], "caution": "Some of these results are doubtful; see the notes after them.", "structure": {"cell": {"a": 8.555, "b": 14.513, "c": 8.55, "beta": 109.68}, "sites": [["Ba", "4i", 0.2332, 0, 0.7634], ["Ba", "8j", 0.2161, 0.1476, 0.2086], ["Rh", "2a", 0, 0, 0], ["Te", "4g", 0, 0.3359, 0], ["I", "2d", 0, 0.5, 0.5], ["I", "4h", 0, 0.1851, 0.5]], "relaxed_in": "r²SCAN+rVV10", "starting_structure": "a calculated one from the Alexandria database"}, "values": {"sites": {"Ba1": {"Vzz_1e21_V_per_m2": -4.1, "asymmetry": 0.39, "isotope": "137Ba", "quadrupole_coupling_size_MHz": 23.4, "highest_NQR_line_MHz": 12.0}, "Ba2": {"Vzz_1e21_V_per_m2": 3.73, "asymmetry": 0.72, "isotope": "137Ba", "quadrupole_coupling_size_MHz": 21.3, "highest_NQR_line_MHz": 11.5}, "Rh": {"Vzz_1e21_V_per_m2": -15.3, "asymmetry": 0.28}, "Te": {"Vzz_1e21_V_per_m2": 1.8, "asymmetry": 0.88}, "I1": {"Vzz_1e21_V_per_m2": 3.84, "asymmetry": 0.78, "Vzz_axis": "along a", "isotope": "127I", "quadrupole_coupling_size_MHz": 63.9, "highest_NQR_line_MHz": 17.5}, "I2": {"Vzz_1e21_V_per_m2": -1.01, "asymmetry": 0.34, "Vzz_axis": "along c", "isotope": "127I", "quadrupole_coupling_size_MHz": 16.8, "highest_NQR_line_MHz": 4.92}}}, "ground_state": {"method": "r²SCAN+rVV10", "program": "dft", "energy_above_hull_meV_per_atom": 7, "magnetic_order": "ferromagnetic"}, "notes_on_the_results": {"notes": ["At I2, a coarser mesh of k-points changes the gradient by 6%.", "By Löwdin's projections, I1's p orbital along the axis of Vzz holds 1.75 electrons, and the two across it 1.77 each on average; I2's p orbital along the axis of Vzz holds 1.76 electrons, and the two across it 1.78 each on average. These counts move charge from anions to cations, so they compare only between sites with like neighbours, and to about 0.03 electron. In our tests an imbalance of under 0.2 electron followed the gradient poorly.", "At Ba1, Ba2, Rh and Te, a coarser mesh of k-points may change the gradient by up to a quarter, or by 0.04 × 10²¹ V/m² where it is small.", "Where the asymmetry is near 1, Vzz's sign and axis say little."]}, "run_times": {"this_property": ["r²SCAN+rVV10 single point with electric field gradients, 2 runs (12 atoms, spin-polarised): 2.0 min (192 k-points) and 5.7 min (448 k-points) on 16 vCPUs (Intel Xeon).", "r²SCAN+rVV10 single point (12 atoms, 192 k-points, spin-polarised): 3.3 min on 16 vCPUs (Intel Xeon).", "Together these used 2.9 vCPU-hours."]}}